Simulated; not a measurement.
{"step": "CH3CH* → CH3C* + H*", "face": "η₂-CuAl(001)", "about": "Part of a network of reactions for the thermal atomic layer deposition of CuAl on itself. The slab was cut from the crystal at rev-vdW-DF2's lattice (a = 12.064, b = 4.085, c = 6.914 Å), and is 11.3 Å thick, with its lowest 70% of atoms held and Al and Cu outermost. That cell is monoclinic, with β = 124.9°. In rev-vdW-DF2 it had the lowest surface energy of 43 endings of 6 low-index faces that aren't polar, each in its smallest cell, at chemical potentials midway between those of the film's equilibria with its two neighbouring solids. In rev-vdW-DF2's tests of this slab with Cl, CO and an adatom, a finer k-mesh than the energies' moved an energy of adsorption by up to 0.02 eV (1.6%), a wider cell (where the site was the same) by 0.01 eV (1.1%), and more held layers by 0.05 eV (3.6%), where the percentages are of those energies' mean size. The film is taken to be this form of the crystal, though it may grow in another, or be amorphous.", "method": "Plane-wave PAW DFT in our DFT code. rev-vdW-DF2 made the structures and vibrations, from starts that learned potentials proposed, and r²SCAN+rVV10, optB88-vdW and RPBE are single points on those structures. optB88-vdW is close kin to rev-vdW-DF2, so their agreement shows little, and RPBE has no dispersion, so it binds large fragments too weakly. A star marks what is adsorbed. Each fragment is alone in its cell on a clean face, where a film that grows is crowded and rough. Energies are electronic, with no zero-point energy unless they say so. The slab is Al60Cu55, with its lowest 80 atoms held, in a cell of 1.23 nm² by 27.5 Å, with a dipole correction. Its k-mesh is 2×2 shifted for structures and 3×3 shifted for energies, which are extrapolated from a Gaussian smearing of 0.2 eV. Each energy had a search for lower electronic states. rev-vdW-DF2's also tested for a magnet, and the other methods have spin only where it found one. Wavenumbers are with the slab held still, so by the reduced mass the stretch of a bond to one of its atoms is too low, by up to about half where that atom is much the lighter. Reactants and products are each at their lowest found, and apart, from runs that aren't among those timed here. Atoms count as bonded within 1.22 times the sum of their covalent radii plus 0.1 Å, and hollows of different stacking aren't told apart.", "search": "The learned potential PET-MAD began 18 scans and 40 guesses with the bonds half made, and refined the lowest, which it also tried at 24 other places. Another learned potential climbed from 32 copies of the lowest tops. DFT tried 1 of the lowest paths, and a lower one may exist. Moves between sites and conformers are taken to be faster than the step. One calculator jumped between all these structures, which is the likely cause of any warning on its trajectory's energy.", "known_errors": ["Against 15 barriers of small molecules on Ru, Rh, Ir and NiAl, derived from measurements (three are those of functionals that match molecular beams, one of them RPBE), the mean absolute error was 0.41 eV (46% of the mean size) in rev-vdW-DF2, 0.50 (55%) in r²SCAN+rVV10, 0.35 (39%) in optB88-vdW and 0.16 (18%) in RPBE. On average rev-vdW-DF2 put the 7 from the gas 0.56 eV (77%) too low, the 5 splittings on the surface 0.29 eV (31%) too low and the 3 recombinations 0.28 eV (22%) too high. In rev-vdW-DF2, 29 differences between them of over 0.2 eV (0.87 on average) were 58% off, and 86% had the right sign. So rev-vdW-DF2 missed our pass mark (0.2 eV and 25%, with differences under 50% off and 85% right in sign). RPBE met it. Trends between faces are barely tested. No measured case had a halogen, a precursor or a large ligand, or was on Mo or a silicide.", "A random 162 steps were searched again on PET-MAD alone, about three times as hard and from another seed. In rev-vdW-DF2 its top was over 0.1 eV lower (about 14% of a typical barrier) in 24, and that much higher in 11. Only 10 of the lower ones were converged saddles that lead to the products, and those were at most 0.5 eV lower.", "As a test of the program alone, VASP made r²SCAN+rVV10 single points on the same structures for 1099 steps of smaller fragments without spin. Its barriers differed from our DFT code's by a mean 0.004 eV (0.6% of their mean size), and by at most 0.03."], "outcome": "The top is a saddle that was converged on DFT's forces, with a negative curvature along its mode. DFT relaxations from its two sides gave the structures before and after it. Those could stop at 0.05 eV/Å, so either may be a shelf and no true minimum.", "top_above_the_reactants_eV": {"rev-vdW-DF2": 1.66, "r²SCAN+rVV10": 1.52, "optB88-vdW": 1.76, "RPBE": 1.78, "range": "0.26 eV, 15% of their mean size (0.24 eV without RPBE)"}, "reaction_energy_eV": {"rev-vdW-DF2": 0.58, "r²SCAN+rVV10": 0.48, "optB88-vdW": 0.58, "RPBE": 0.62, "range": "0.14 eV, 25% of their mean size (0.10 eV without RPBE)", "signs": "agree"}, "rates": {"about": "By transition-state theory, at kT/h over the highest in free energy of the top and the two sides, with no tunnelling, diffusion or count of equivalent paths. Where two fragments meet, a constant is per site, and is to be multiplied by both coverages. The adsorbate's atoms vibrate harmonically on a rigid slab, with imaginary modes and those under 50 cm⁻¹ raised to that, which understates the entropy of what is loosely bound.", "°C": [200, 300, 400], "forward": {"rev-vdW-DF2_zero_point_change_to_the_top_eV": -0.15, "rev-vdW-DF2_prefactor_over_the_top_at_300_°C_per_s": "1.2e+13", "log10_rate_constant_per_s": {"rev-vdW-DF2": [-3.2, -0.3, 1.8], "r²SCAN+rVV10": [-1.7, 1.0, 2.8], "optB88-vdW": [-4.3, -1.2, 1.0], "RPBE": [-4.4, -1.3, 0.9], "range": [2.7, 2.3, 1.9], "range_without_RPBE": [2.6, 2.2, 1.8]}}, "backward": {"rev-vdW-DF2_zero_point_change_to_the_top_eV": -0.02, "rev-vdW-DF2_prefactor_over_the_top_at_300_°C_per_s": "2.9e+12", "log10_rate_constant_per_s": {"rev-vdW-DF2": [1.1, 3.1, 4.5], "r²SCAN+rVV10": [1.6, 3.5, 4.8], "optB88-vdW": [0.0, 2.2, 3.8], "RPBE": [0.3, 2.4, 3.9], "range": [1.6, 1.3, 1.0], "range_without_RPBE": [1.6, 1.3, 1.0]}}}, "in_rev-vdW-DF2": {"apart": {"CH3CH*": "C to 2 Al", "CH3C*": "C to 2 Al and 2 Cu", "H*": "H to 1 Al"}, "along_the_path": {"before": {"eV_against_the_top_on_the_structures_mesh": -0.8, "parting_C1–H2_Å": 1.12, "bonded": "C to 2 Al"}, "top": {"eV_against_the_top_on_the_structures_mesh": 0.0, "parting_C1–H2_Å": 1.81, "bonded": "C to 2 Al and 1 Cu; H to 1 Cu"}, "after": {"eV_against_the_top_on_the_structures_mesh": -0.75, "parting_C1–H2_Å": 3.06, "bonded": "C to 2 Al and 2 Cu; H to 1 Al and 1 Cu"}}, "at_the_top": {"bonds_to_the_slab_Å": {"C1–Al(s)": [1.99, 1.99], "C1–Cu(s)": [2.15], "H2–Cu(s)": [1.53]}, "own_bonds_Å": {"C1–C3": 1.53, "C3–H4": 1.1, "C3–H5": 1.1, "C3–H6": 1.1}, "bader_charge_e": -1.52, "bader_charges_e": {"C1": -1.44, "H2": -0.12, "C3": 0.05, "H4": -0.0, "H5": -0.01, "H6": -0.01}, "work_function_eV": {"clean": 4.09, "with_it": 3.96}, "d_band_centre_of_the_bonded_atoms_when_clean_eV": -3.45, "largest_move_of_a_slab_atom_Å": 0.27, "wavenumbers_cm-1": "803i 134 141 187 297 301 405 504 980 1019 1027 1352 1426 1439 1778 2909 2963 2972", "structure_Å": "C1 0.00 0.00 1.14; H2 1.50 -0.91 1.57; C3 -0.28 0.13 2.64; H4 -1.22 0.69 2.80; H5 0.51 0.67 3.18; H6 -0.41 -0.85 3.13; Al(s) -0.98 -1.25 -0.06; Cu(s) 1.60 -0.93 0.05; Al(s) 0.64 1.51 0.02"}}, "run_times": ["a search for a fragment's poses with the learned potential PET-MAD (121 atoms): 328 s on 16 vCPUs (AMD EPYC).", "a search for a step's saddles with the learned potential PET-MAD (121 atoms): 2,277 s on 16 vCPUs (Intel Xeon).", "rev-vdW-DF2 search for a saddle and its ends in our DFT code, with the learned potential PET-MAD choosing the steps (121 atoms): 1,052 s on 16 vCPUs (Intel Xeon).", "rev-vdW-DF2 relaxation of a slab in our DFT code (115 atoms): 109 s on 16 vCPUs (Intel Xeon).", "rev-vdW-DF2 single point on a slab in our DFT code, with a search for lower electronic states, 3 runs (115 to 121 atoms): 61 to 696 s each on 16 vCPUs (AMD EPYC, Intel Xeon).", "r²SCAN+rVV10 single point on a slab in our DFT code, with a search for lower electronic states, 2 runs (115 to 121 atoms): 171 to 212 s each on 16 vCPUs (AMD EPYC).", "optB88-vdW single point on a slab in our DFT code, with a search for lower electronic states, 2 runs (115 to 121 atoms): 83 to 266 s each on 16 vCPUs (AMD EPYC, Intel Xeon).", "RPBE single point on a slab in our DFT code, with a search for lower electronic states, 2 runs (115 to 121 atoms): 43 to 53 s each on 16 vCPUs (AMD EPYC).", "searches for saddles and their ends with a learned potential, and not DFT (121 atoms): 21 s on one shared H100.", "rev-vdW-DF2 force constants of an adsorbate by finite differences in our DFT code (121 atoms): 776 s on 16 vCPUs (AMD EPYC)."]}